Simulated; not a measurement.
{"material": "amorphous SiO₂/largely crystalline HfO₂ with an oxide layer of C", "family": "dipole layers between amorphous silica and largely crystalline hafnia", "design": {"dopant": "C", "codopant": null, "share": 50}, "added_cations_1e14_per_cm2": {"C": 7.26}, "method": "Learned potentials made this structure. NEP89 quenched the two films, and PET-MAD relaxed them, and then, with every mass set to 25 u, melted the middle of the stack at 5000 K, held it at 3200 K for 4.5 ps, cooled it to 1400 K in 9 ps and then to 100 K, and relaxed it. r²SCAN at 500 eV (PAW, Γ point, dipole correction) then relaxed it for up to 12 steps, towards 0.12 eV/Å. Atoms tagged 0 stayed where the potentials put them, and those tagged 2 moved as one body. The undoped stacks' and crystalline oxides' values were calculated beforehand in the DFT code, with the same PAW files. A threshold shift is the vacuum step of a blank, which is the same stack with a layer of HfO₂, less this stack's. In trials with C alone, no chain of bonds joined the silica to the hafnia in 12 of 16 cells. The shift of such a cell is that of two separate faces with the oxide between them, and not of a bonded gate stack. About half of the carbon was free CO₂.", "check_against_measurements": "This method missed its check: for six elements, differences between mean shifts were 0.32 V off, where 0.25 was allowed and predicting no change gives 0.44. That supports a large change's direction, and not its size. The other quantities are unchecked. No measured shift was compared for C.", "limits": "There is no silicon channel, gate metal or fixed charge, and the layer was put at the interface by hand. The potentials have no explicit long-range electrostatics. PET-MAD's energies favour large dipoles more than r²SCAN's do, so it probably exaggerates differences between layers. The slab's free faces can set its gap. The melt's height is fixed by an assumed volume for each oxide, which the added thickness mostly repeats.", "note": "This is one small glass. Its step scatters from glass to glass by 0.6 to 1.2 V, depending on the layer, so only the mean of many is a prediction. A state's shares are as the DFT code divides it among the atoms, and another division would give other shares.", "zero_of_the_shifts": "The blank only adds HfO₂ to HfO₂, which should shift nothing, yet its vacuum step lies 0.26 ± 0.05 V from that of the stack with no layer, for an unknown cause. So the zero of these shifts is unsure by about that much, and those from the blank were mostly more negative than the measured ones.", "r2SCAN": {"vacuum_step_hafnia_less_silica_eV": 1.658, "slab_gap_eV": 1.925, "highest_filled_state_shares": {"Si": 0.0, "O": 0.94, "Hf": 0.05, "C": 0.0}, "lowest_empty_state_shares": {"Si": 0.13, "O": 0.48, "Hf": 0.0, "C": 0.39}, "threshold_shift_V": -3.74, "largest_force_left_eV_per_angstrom": 4.119, "dopants": {"C": {"effective_coordination_number": 2.3, "oxygen_bond_angstrom": 1.196, "share_of_its_oxygens_on_Si": 0.16, "share_of_its_oxygens_on_Hf": 0.32}}, "Si_O_Si_bridges": 46, "oxygens_on_one_Si": 4, "O_O_bonds": 0}, "structure_from_the_learned_potentials": {"cell_angstrom": [10.5, 10.5, 30.0], "elements": "Si Si Si O O Si O Si O O O O O Si O Si O Si O O O Si O O Si O O O O O Si Si Si O Si Si O Si O O O O Si O Si O O O O O Si Si O O O Si Si O O O Si O O Si O O O O O O O O Hf O O O Hf O O O O O O O O O O O Hf Hf O O O O Hf O Hf Hf Hf Hf Hf O O O O Hf O Hf O Hf Hf O O O O Hf O O Hf O Hf Hf Hf O O Hf Hf O Hf Hf O O O O Hf O O O O O O O O O O O O O C O O O O C C O O C C O O C O C O O O C", "tags": "100000100111101010100010000011111100110000011010001111111110111101101000122212212212222111111221112121211212122211211122211221112212212111221221111111111111111111111111", "positions_angstrom": [[4.398, 6.215, 11.677], [4.351, 6.326, 8.705], [2.448, 8.462, 7.857], [2.838, 4.144, 6.016], [7.627, 9.33, 5.159], [5.653, 1.527, 7.606], [5.168, 0.775, 8.949], [7.677, 0.293, 5.853], [6.146, 0.677, 6.287], [1.848, 4.613, 13.153], [8.195, 7.514, 12.176], [3.804, 6.409, 10.201], [3.715, 7.526, 12.462], [7.079, 5.138, 5.959], [9.722, 8.224, 10.154], [1.261, 4.443, 6.266], [2.107, 3.98, 10.426], [0.442, 7.311, 6.207], [4.393, 9.419, 10.652], [1.574, 8.473, 6.473], [0.241, 3.421, 5.465], [9.214, 2.897, 5.782], [8.057, 4.802, 11.869], [8.537, 1.519, 5.122], [8.112, 7.9, 5.789], [5.745, 7.101, 8.547], [7.882, 7.853, 7.41], [10.353, 6.924, 7.658], [10.06, 3.813, 10.392], [10.429, 6.21, 13.821], [0.22, 7.398, 9.19], [9.4, 0.948, 11.121], [7.544, 6.25, 11.413], [0.659, 6.058, 9.952], [7.291, 6.694, 8.399], [4.309, 4.074, 6.695], [8.948, 10.039, 11.804], [9.401, 8.48, 11.716], [3.362, 9.729, 8.205], [4.557, 2.524, 7.007], [8.149, 4.062, 5.397], [8.451, 0.153, 7.271], [8.473, 1.536, 8.139], [9.985, 3.771, 13.258], [3.907, 10.48, 9.48], [7.405, 5.312, 7.551], [1.461, 8.429, 9.129], [3.285, 7.091, 7.771], [7.002, 2.208, 8.209], [9.685, 7.836, 5.355], [3.678, 9.057, 12.039], [9.23, 3.685, 11.824], [7.903, 6.404, 9.841], [4.06, 4.7, 12.109], [8.614, 2.179, 11.819], [0.546, 4.664, 14.125], [2.074, 1.0, 11.551], [9.1, 1.052, 9.55], [10.058, 6.83, 19.173], [4.376, 4.826, 8.13], [2.647, 3.881, 11.972], [5.976, 6.401, 11.711], [2.749, 2.278, 12.291], [0.815, 4.499, 9.555], [0.984, 4.418, 7.886], [2.764, 0.924, 10.091], [0.159, 8.171, 12.72], [9.368, 2.627, 7.379], [0.828, 4.213, 15.642], [7.318, 6.586, 5.224], [1.026, 5.926, 5.629], [5.529, 4.662, 5.769], [1.285, 9.659, 20.563], [3.748, 6.529, 23.055], [6.235, 1.283, 24.814], [3.748, 10.029, 23.057], [6.509, 3.271, 20.746], [6.277, 6.53, 22.857], [1.03, 6.525, 22.878], [5.485, 1.405, 21.217], [6.234, 4.78, 24.812], [3.435, 1.275, 24.875], [10.221, 1.493, 21.198], [8.674, 8.277, 24.878], [0.989, 4.776, 24.834], [6.235, 8.286, 24.807], [9.004, 3.022, 23.063], [7.732, 8.867, 17.735], [6.288, 10.087, 20.78], [3.288, 1.012, 18.806], [4.998, 8.4, 21.134], [10.378, 4.628, 21.233], [2.628, 0.743, 14.738], [6.276, 10.036, 22.853], [2.286, 6.526, 24.458], [7.21, 7.024, 18.743], [4.013, 8.396, 19.309], [0.832, 6.314, 20.582], [10.122, 1.274, 23.358], [9.374, 1.36, 19.438], [7.527, 10.027, 24.442], [5.976, 1.313, 13.178], [1.031, 10.027, 22.877], [2.348, 4.837, 21.153], [2.337, 7.848, 20.467], [2.286, 3.025, 24.457], [2.207, 0.98, 20.604], [10.119, 4.774, 23.36], [7.531, 8.18, 20.965], [7.527, 6.527, 24.445], [2.286, 10.026, 24.458], [9.004, 10.025, 23.061], [10.346, 9.965, 19.189], [1.847, 5.319, 18.681], [6.279, 3.025, 22.855], [1.252, 3.06, 20.802], [5.421, 3.791, 18.909], [3.903, 4.071, 17.357], [7.527, 3.023, 24.444], [3.434, 8.276, 24.874], [4.866, 4.779, 23.338], [3.617, 4.886, 19.646], [6.39, 6.5, 20.708], [1.032, 3.02, 22.876], [3.75, 3.028, 23.059], [8.947, 8.39, 19.529], [1.611, 3.6, 17.508], [5.028, 4.754, 21.245], [4.865, 8.28, 23.336], [4.867, 1.279, 23.338], [0.279, 2.884, 18.905], [0.99, 8.278, 24.835], [8.673, 4.773, 24.876], [5.398, 5.913, 14.73], [10.12, 8.277, 23.36], [7.836, 2.513, 19.569], [2.898, 2.973, 19.456], [7.999, 10.428, 19.919], [0.991, 1.278, 24.835], [8.677, 1.273, 24.876], [7.542, 4.964, 20.787], [9.004, 6.526, 23.066], [3.433, 4.778, 24.873], [4.892, 2.046, 17.641], [5.59, 8.196, 17.664], [5.677, 3.617, 14.891], [4.918, 9.744, 13.229], [2.191, 1.74, 17.292], [8.385, 3.395, 16.762], [4.924, 10.214, 19.276], [4.718, 6.515, 19.388], [8.173, 7.774, 15.18], [3.789, 10.119, 16.394], [3.16, 0.21, 15.616], [7.618, 8.781, 15.081], [10.339, 8.263, 21.244], [2.469, 10.06, 12.289], [5.48, 0.296, 13.22], [5.536, 4.765, 14.825], [7.069, 9.793, 14.913], [8.779, 2.305, 16.892], [4.764, 3.258, 17.902], [0.492, 1.102, 11.43], [6.792, 8.035, 18.001], [2.476, 9.656, 18.791], [8.006, 4.472, 16.606], [1.366, 7.784, 14.554], [0.538, 7.394, 13.785]]}, "structure_after_r2SCAN": {"cell_angstrom": [10.5, 10.5, 30.0], "elements": "Si Si Si O O Si O Si O O O O O Si O Si O Si O O O Si O O Si O O O O O Si Si Si O Si Si O Si O O O O Si O Si O O O O O Si Si O O O Si Si O O O Si O O Si O O O O O O O O Hf O O O Hf O O O O O O O O O O O Hf Hf O O O O Hf O Hf Hf Hf Hf Hf O O O O Hf O Hf O Hf Hf O O O O Hf O O Hf O Hf Hf Hf O O Hf Hf O Hf Hf O O O O Hf O O O O O O O O O O O O O C O O O O C C O O C C O O C O C O O O C", "tags": "100000100111101010100010000011111100110000011010001111111110111101101000122212212212222111111221112121211212122211211122211221112212212111221221111111111111111111111111", "positions_angstrom": [[4.336, 6.243, 11.654], [4.351, 6.326, 8.705], [2.448, 8.462, 7.857], [2.838, 4.144, 6.016], [7.627, 9.33, 5.159], [5.653, 1.527, 7.606], [5.106, 0.816, 8.95], [7.677, 0.293, 5.853], [6.146, 0.677, 6.287], [1.841, 4.715, 13.059], [8.166, 7.532, 12.123], [3.755, 6.423, 10.169], [3.633, 7.529, 12.407], [7.079, 5.138, 5.959], [9.673, 8.268, 10.083], [1.261, 4.443, 6.266], [1.99, 3.95, 10.411], [0.442, 7.311, 6.207], [4.398, 9.51, 10.768], [1.574, 8.473, 6.473], [0.241, 3.421, 5.465], [9.214, 2.897, 5.782], [7.907, 4.798, 11.78], [8.537, 1.519, 5.122], [8.112, 7.9, 5.789], [5.745, 7.101, 8.547], [7.882, 7.853, 7.41], [10.353, 6.924, 7.658], [9.895, 3.844, 10.181], [10.44, 6.389, 13.243], [0.202, 7.413, 9.192], [9.352, 0.976, 11.094], [7.476, 6.284, 11.381], [0.616, 6.07, 9.956], [7.291, 6.694, 8.399], [4.309, 4.074, 6.695], [8.744, 10.093, 11.662], [9.283, 8.579, 11.626], [3.362, 9.729, 8.205], [4.557, 2.524, 7.007], [8.149, 4.062, 5.397], [8.451, 0.153, 7.271], [8.473, 1.536, 8.139], [10.002, 3.89, 12.936], [3.876, 10.477, 9.523], [7.405, 5.312, 7.551], [1.46, 8.418, 9.126], [3.285, 7.091, 7.771], [7.002, 2.208, 8.209], [9.685, 7.836, 5.355], [3.689, 9.098, 12.164], [9.107, 3.726, 11.629], [7.91, 6.423, 9.824], [4.039, 4.697, 11.999], [8.53, 2.216, 11.712], [0.434, 4.898, 13.79], [2.023, 1.0, 11.614], [9.162, 1.084, 9.505], [9.376, 7.624, 18.683], [4.376, 4.826, 8.13], [2.618, 3.893, 11.928], [5.913, 6.467, 11.641], [2.721, 2.308, 12.265], [0.742, 4.513, 9.525], [0.984, 4.418, 7.886], [2.671, 0.847, 10.13], [0.067, 8.503, 12.63], [9.368, 2.627, 7.379], [0.385, 4.719, 15.312], [7.318, 6.586, 5.224], [1.026, 5.926, 5.629], [5.529, 4.662, 5.769], [0.6, 10.457, 20.123], [3.026, 7.329, 22.586], [5.513, 2.083, 24.345], [3.026, 10.829, 22.588], [5.864, 4.076, 20.296], [5.555, 7.33, 22.388], [0.308, 7.325, 22.409], [4.767, 2.194, 20.68], [5.512, 5.581, 24.342], [2.713, 2.076, 24.406], [9.522, 2.255, 20.748], [7.953, 9.077, 24.408], [0.267, 5.576, 24.365], [5.513, 9.086, 24.338], [8.282, 3.822, 22.594], [7.155, 9.549, 17.064], [5.612, 10.86, 20.311], [2.717, 1.781, 18.5], [4.303, 9.181, 20.651], [9.683, 5.416, 20.738], [1.082, 1.467, 14.356], [5.555, 10.836, 22.384], [1.564, 7.327, 23.989], [6.498, 7.907, 18.295], [3.317, 9.154, 18.84], [0.14, 7.108, 20.112], [9.4, 2.074, 22.888], [8.679, 2.104, 18.997], [6.806, 10.828, 23.973], [5.724, 1.047, 14.113], [0.309, 10.828, 22.408], [1.664, 5.63, 20.712], [1.646, 8.636, 19.997], [1.564, 3.825, 23.988], [1.542, 1.766, 20.208], [9.397, 5.574, 22.891], [6.858, 8.987, 20.525], [6.805, 7.327, 23.975], [1.564, 10.827, 23.989], [8.282, 10.825, 22.592], [9.679, 10.753, 18.725], [1.19, 6.084, 18.247], [5.557, 3.826, 22.386], [0.545, 3.862, 20.378], [4.772, 4.592, 18.483], [3.286, 4.759, 16.888], [6.805, 3.824, 23.975], [2.713, 9.077, 24.405], [4.144, 5.579, 22.869], [2.961, 5.672, 19.226], [5.703, 7.316, 20.253], [0.31, 3.821, 22.406], [3.028, 3.828, 22.59], [8.268, 9.18, 19.055], [1.049, 4.274, 17.2], [4.354, 5.558, 20.78], [4.143, 9.08, 22.867], [4.145, 2.079, 22.868], [-0.39, 3.597, 18.464], [0.269, 9.078, 24.366], [7.951, 5.574, 24.406], [5.002, 6.036, 14.484], [9.398, 9.077, 22.891], [7.166, 3.304, 19.096], [2.217, 3.763, 19.02], [7.27, 11.178, 19.33], [0.269, 2.078, 24.366], [7.955, 2.073, 24.407], [6.855, 5.785, 20.308], [8.283, 7.326, 22.596], [2.712, 5.578, 24.404], [4.314, 2.776, 17.296], [4.957, 9.001, 17.042], [5.008, 3.718, 14.622], [4.824, 9.497, 13.546], [1.632, 2.404, 16.914], [7.718, 3.626, 16.428], [4.296, 10.918, 18.767], [4.037, 7.298, 18.874], [8.695, 7.692, 15.211], [2.674, 10.886, 15.552], [1.828, 1.003, 15.086], [8.123, 8.614, 14.891], [9.64, 9.06, 20.76], [2.508, 10.137, 12.434], [5.268, 0.056, 13.929], [4.993, 4.875, 14.579], [7.59, 9.518, 14.471], [8.163, 2.554, 16.604], [4.149, 3.999, 17.493], [0.433, 1.061, 11.468], [6.15, 8.828, 17.408], [1.828, 10.471, 18.366], [7.31, 4.679, 16.199], [1.401, 7.789, 14.226], [0.545, 7.546, 13.447]]}, "run_times": ["melt and quench of 2 cells with the learned potential PET-MAD, 64 runs (168 atoms): 2,936 to 5,599 s each on 4 vCPUs (AMD EPYC).", "r²SCAN relaxation, 125 runs (168 atoms): 223 to 1,000 s each on 16 vCPUs (AMD EPYC, Intel Xeon).", "HSE06 single point, 3 runs (168 atoms): 396 to 629 s each on 16 vCPUs (AMD EPYC).", "r²SCAN relaxation (168 atoms): 431 s on 16 vCPUs (AMD EPYC)."]}